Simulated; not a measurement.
{"formula": "VCr2C2", "space_group": "Cmcm", "property": "surface energy and work function", "of": {"face": "(0 1 0)", "termination": "half a plane of C, with half a plane of C at 0.24 Å and 2 Cr at 1.13 Å beneath it as cut"}, "method": {"name": "r²SCAN on a slab", "program": "dft", "known_error": "In our r²SCAN tests on four faces of Fe and Ni, work functions were 0.25 to 1.0 eV too low, and Fe's mean surface energy matched measurement; other magnets' are untested."}, "notes": ["The slab was started in the crystal's magnetic order, and no other was tried at the face.", "The surface stress is rough: in our test on one face of a metal, it went from 0.8 to 1.9 N/m with the mesh and the thickness.", "The moments are sizes, for each element's outermost atoms, however deep those lie. Each is within a sphere whose radius is about 0.4 of its atom's shortest bond, so a change in that bond at the face changes the value by that alone.", "The cut isn't flat, but goes round some atoms.", "The cut breaks 29.5 Cr–C (2.19 to 2.50 Å), 19.7 Cr–Cr (2.71 to 2.75 Å), 19.7 V–Cr (2.78 Å) and 9.8 V–C (1.98 to 2.00 Å) bonds per nm², for the two new faces together.", "The slab is bare and stoichiometric. A learned potential (PET-OMat) chose its cut and starting positions, from which r²SCAN relaxed it, with its middle held. A reconstruction may have been missed, and no other thickness was tried.", "The remaining notes are on the crystal's structure and ground state.", "r²SCAN puts the magnetic metals Cr, Fe and Co too low in energy beside many of their compounds, so one that has been made can seem unstable, most of all where that element is among its competing phases.", "r²SCAN can give a metal moments that are too large, or that the real one lacks, and can choose the wrong order."], "caution": "The crystal's structure or ground state is in some doubt; see the notes after the results.", "values": {"surface_energy_J_per_m2": 2.78, "work_function_eV": 5.16, "tensile_surface_stress_averaged_over_directions_N_per_m": -1.0, "outer_atoms_move_out_from_slab_middle_A": {"C": -0.57}, "moment_within_spheres_of_topmost_atoms_μB": {"Cr": 2.04}, "their_moment_within_spheres_in_the_crystal_μB": {"Cr": 1.83}}, "structure": {"cell": {"a": 2.877, "b": 9.451, "c": 7.074}, "sites": [["V", "4c", 0, 0.0918, 0.25], ["Cr", "8f", 0, 0.3573, 0.0797], ["C", "4a", 0, 0, 0], ["C", "4c", 0, 0.7375, 0.25]], "relaxed_in": "r²SCAN", "starting_structure": "a calculated one from the Alexandria database", "slab": {"atoms": 60, "thickness_A": 14.2, "surface_cell": {"a": 5.75, "b": 7.07, "gamma": 90.0}}}, "ground_state": {"method": "r²SCAN", "program": "dft", "energy_above_hull_meV_per_atom": 79, "magnetic_order": "antiferromagnetic"}, "notes_on_the_results": {"notes": ["The remaining notes are on the crystal's structure and ground state.", "In its magnetic order, a distortion shifts atoms by up to 0.02 Å, which is averaged out in the structure that is given."]}, "run_times": {"this_property": ["The learned potential PET-OMat, first guess at the structure, which DFT may not use (20 atoms): 13 s on 4 vCPUs (AMD EPYC).", "The learned potential PET-OMat, screening and relaxations of candidate slabs, 4 runs: from 78 s (at most 96 atoms, 1 face) to 5.0 min (at most 96 atoms, 8 faces) on 16 vCPUs, summing to 9.7 min.", "r²SCAN relaxation in a fixed cell, 3 runs (spin-polarised, cell with vacuum): from 3.2 min (40 atoms, 56 k-points, 6 steps) to 4.3 min (60 atoms, 42 k-points, 7 steps) on 16 vCPUs (AMD EPYC), summing to 11 min.", "r²SCAN single point, 6 runs (spin-polarised): from 79 s (20 atoms, 1,120 k-points) to 3.8 min (60 atoms, 72 k-points, cell with vacuum) on 16 vCPUs (AMD EPYC), summing to 14 min.", "Together these used 9.3 vCPU-hours.", "These runs were for 3 cuts of its faces together."]}}